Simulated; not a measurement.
{"formula": "TaNiB", "space_group": "Pnma", "property": "plasma frequency and Fermi velocity", "method": {"name": "r²SCAN", "program": "The DFT code and BoltzTraP2 26.3.1", "known_error": "In our tests on 28 metals, its plasma frequencies missed the measured ones by 13% in the median and were mostly too high, most of all in the magnets Fe and FeSn, at 1.7 and 2.6 times the measured."}, "notes": ["BoltzTraP2 interpolated the bands from 4600 irreducible k-points. The sums over the Fermi surface are at 300 K, without spin–orbit coupling. The plasma frequency is Drude's, unscreened. All electrons are taken to have one mean free path λ, which isn't calculated. Correlations that make electrons heavier are left out."], "caution": "Some of these results are doubtful; see the notes after them.", "values": {"plasma_frequency_eV": 1.14, "rms_fermi_velocity_1e5_m_per_s": 2.8, "resistivity_times_mean_free_path_1e-16_ohm_m2": 112, "lowest_plasma_frequency_eV": 1.01, "highest_plasma_frequency_eV": 1.24, "resistivity_times_mean_free_path_along_best_axis_1e-16_ohm_m2": 91.8, "resistivity_times_mean_free_path_along_worst_axis_1e-16_ohm_m2": 149}, "structure": {"cell": {"a": 5.826, "b": 3.305, "c": 6.756}, "sites": [["Ta", "4c", 0.0291, 0.25, 0.1787], ["Ni", "4c", 0.1411, 0.25, 0.5569], ["B", "4c", 0.2614, 0.25, 0.8756]], "relaxed_in": "r²SCAN", "starting_structure": "a calculated one from the Open Quantum Materials Database"}, "ground_state": {"method": "r²SCAN", "program": "dft", "energy_above_hull_meV_per_atom": 0, "magnetic_order": "none"}, "notes_on_the_results": {"notes": ["The plasma frequency is 1.24 eV along b, 1.15 along a and 1.01 along c, with a root mean square of 1.14. On their own k-mesh, these sums have 0.068 states per eV and atom at the Fermi level.", "The resistivity times λ is 91.8 × 10⁻¹⁶ Ω m² along b, 109 along a and 149 along c, with a harmonic mean of 112.", "In this method it has few carriers, whose number rests on a slight overlap of the bands, so these figures are only rough."]}, "run_times": {"this_property": ["r²SCAN single point with band energies, 13 runs (12 atoms, 360 k-points): from 7 s (bands at 105 k-points) to 22 s (bands at 1,150 k-points) on 16 vCPUs (AMD EPYC), summing to 3.2 min.", "BoltzTraP2, band interpolation and Boltzmann transport, 4 runs (12 atoms, 5 bands): from 2 s (105 irreducible k-points) to 18 s (1,785 irreducible k-points) on 4 vCPUs (AMD EPYC), summing to 28 s.", "BoltzTraP2, band interpolation and Boltzmann transport (12 atoms, 5 bands, 4,600 irreducible k-points): 98 s on 32 vCPUs (AMD EPYC).", "Together these used 1.8 vCPU-hours."]}}